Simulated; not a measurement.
{"formula": "CoBr3", "space_group": "C2/m", "property": "orbital make-up of the electronic states", "method": {"name": "r²SCAN+U+rVV10 (U = 2.3 eV on Co), with Löwdin's projections of the states", "program": "our DFT code", "known_error": "In our tests on eleven compounds of Cr to Ni, VASP's U, which acts on other orbitals than our DFT code's, gave the d states 1 to 9 points more of the valence edge, in one made the lowest empty state another band's, and moved the d states' centre up by up to 0.4 eV and the anion's p down by up to 0.6 in the five where those were compared, while another choice of orbitals often changes a share by 10 to 60% of itself."}, "notes": ["Our DFT code projects the states on free atoms' orbitals, made orthogonal by Löwdin's method, and our own script averages over energy, so counts and shares are approximate.", "A shell's centre is the mean energy of the middle 80% of its filled states, over all its element's atoms, and its marks are the means around their 10% and 90% points. Its count includes its share of the bonds, so a formally empty shell has one too.", "Energies are from the Fermi level, and states are counted down to −12 eV, or −17 for Br 4p. A shell may have gaps between its marks, so its centre is a mean and needn't be a level. Weight in a distant band can pull a mark far out, and the centre too.", "The U lowers the filled states of the shell that it acts on and raises the empty ones, so these figures depend on its size.", "Densities of states are of both spins, and are converged to about 5%, except beside narrow peaks and in dips. Those at the Fermi level are averaged over about 0.1 eV, so beside a steep edge they take in its tail.", "The rest of the states lies in shells that aren't named, such as most elements' outer s, or in no orbital, as between the atoms. Most metals' empty p shells aren't projected on, so their neighbours' counts and shares take in part of that weight.", "These states are calculated without spin–orbit coupling, which would split Br 4p.", "The remaining notes are on the crystal's structure and ground state.", "r²SCAN+U+rVV10 can choose the wrong magnetic order, or give one to a crystal that really has none."], "caution": "The crystal's structure or ground state is in some doubt; see the notes after the results.", "values": {"filled_shells": {"Co 3d": {"electrons_per_atom": 7.3, "centre_eV": -3.66, "lower_mark_eV": -5.2, "upper_mark_eV": -1.2}, "Br 4p": {"electrons_per_atom": 5.3, "centre_eV": -2.09, "lower_mark_eV": -4.3, "upper_mark_eV": -0.5}}, "states_at_the_fermi_level_per_eV_per_atom": 0.84, "mean_states_per_eV_per_atom_in_ranges_from_the_fermi_level": {"−1.5 to 0 eV": 1.2, "−0.3 to 0 eV": 0.78, "0 to 0.3 eV": 0.8, "0 to 1.5 eV": 0.17}, "shares_at_the_fermi_level_percent": {"Br 4p": 88, "Co 3d": 11, "the rest": 1}, "states_at_the_fermi_level_per_eV_per_atom_of_its_element": {"Co 3d": 0.37, "Br 4p": 0.99}}, "structure": {"cell": {"a": 6.241, "b": 11.03, "c": 6.319, "beta": 110.23}, "sites": [["Co", "4g", 0, 0.1656, 0], ["Br", "4i", 0.2263, 0, 0.2527], ["Br", "8j", 0.2456, 0.1748, 0.7574]], "relaxed_in": "r²SCAN+U+rVV10 (U = 2.3 eV on Co)", "starting_structure": "a calculated one from the Open Quantum Materials Database"}, "ground_state": {"method": "r²SCAN+U+rVV10", "program": "our DFT code", "energy_above_hull_meV_per_atom": 151, "magnetic_order": "ferromagnetic", "kind_of_order_is_decided_in_this_method": false}, "notes_on_the_results": {"notes": ["Within 1.5 eV of the Fermi level the density of states, per eV and atom and averaged over about 0.1 eV, is highest (1.52) at −0.50 eV. It stays above half of that from −2.93 to +0.18 eV, which reaches beyond those 1.5 eV. Within 1.5 eV of the Fermi level it is lowest (0.000) at +1.20 eV.", "The remaining notes are on the crystal's structure and ground state.", "The crystal's relaxation began in space group P-1 with 8 atoms in the primitive cell, and ended within 0.03 Å of the higher symmetry of space group C2/m.", "The magnetic order is undecided, since the lowest states are too close to rank with confidence.", "The electrons with a U may settle in several states, and this is the lowest that a search found in this cell.", "The crystal comes out as a metal with its U, which suits insulators: a U favours moments, and an order of charges or orbitals that would open a gap can be missed."]}, "run_times": {"this_property": ["Our DFT code, r²SCAN+U+rVV10 single point with density of states (8 atoms, 294 k-points, 1,716-point k-mesh for the density of states, spin-polarised): 3.1 min on 16 vCPUs (Intel Xeon)."]}}